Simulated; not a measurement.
{"formula": "Ca2CrRhO6", "space_group": "P2_1/c", "property": "plasma frequency and Fermi velocity", "method": {"name": "r²SCAN+U (U = 1 eV on Cr)", "program": "The DFT code and BoltzTraP2 26.3.1", "known_error": "In our tests on 28 metals, its plasma frequencies missed the measured ones by 13% in the median and were mostly too high, most of all in the magnets Fe and FeSn, at 1.7 and 2.6 times the measured."}, "notes": ["BoltzTraP2 interpolated the bands from 708 irreducible k-points. The sums over the Fermi surface are at 300 K, without spin–orbit coupling. The plasma frequency is Drude's, unscreened. All electrons are taken to have one mean free path λ, which isn't calculated. Correlations that make electrons heavier are left out.", "These figures depend on the U, and this method can leave a real Mott insulator metallic.", "These are the figures of the magnetic order that is given, and can change much with that order.", "The remaining notes are on the crystal's structure and ground state.", "r²SCAN+U can choose the wrong magnetic order, or give one to a crystal that really has none."], "caution": "The crystal's structure or ground state is in some doubt; see the notes after the results.", "values": {"plasma_frequency_eV": 1.42, "rms_fermi_velocity_1e5_m_per_s": 1.48, "resistivity_times_mean_free_path_1e-16_ohm_m2": 40.8, "lowest_plasma_frequency_eV": 1.28, "highest_plasma_frequency_eV": 1.53, "resistivity_times_mean_free_path_along_best_axis_1e-16_ohm_m2": 36.6, "resistivity_times_mean_free_path_along_worst_axis_1e-16_ohm_m2": 49.4, "spin_polarisation_of_current_percent": 100}, "structure": {"cell": {"a": 5.302, "b": 5.453, "c": 9.228, "beta": 125.1}, "sites": [["Ca", "4e", 0.2612, 0.0531, 0.7492], ["Cr", "2a", 0, 0, 0], ["Rh", "2d", 0.5, 0, 0.5], ["O", "4e", 0.1607, 0.0234, 0.2472], ["O", "4e", 0.2426, 0.7055, 0.0446], ["O", "4e", 0.3411, 0.2003, 0.0449]], "relaxed_in": "r²SCAN+U (U = 1 eV on Cr)", "starting_structure": "a calculated one from the Alexandria database"}, "ground_state": {"method": "r²SCAN+U", "program": "dft", "energy_above_hull_meV_per_atom": 43, "magnetic_order": "ferrimagnetic"}, "notes_on_the_results": {"notes": ["The plasma frequency is 1.53 eV at 2° from the normal to the ab plane, 1.43 along b and 1.28 at 2° from a, with a root mean square of 1.42.", "The resistivity times λ is 36.6 × 10⁻¹⁶ Ω m² at 2° from the normal to the ab plane, 38.6 along b and 49.4 at 2° from a, with a harmonic mean of 40.8.", "The mean plasma frequency is 1.42 eV for the majority spin and 0.00 eV for the minority spin, which add in squares. In these sums the two spins have 0.38 and 0.00 states per eV and atom. With one relaxation time, the current's spin polarisation is 100%, in favour of the majority spin.", "The remaining notes are on the crystal's structure and ground state.", "The crystal comes out as a metal with its U, which suits insulators: a U favours moments, and an order of charges or orbitals that would open a gap can be missed.", "The ground state leaves out spin–orbit coupling, which is strong on Rh, and can change or remove the moments, and with them the order and any gap."]}, "run_times": {"this_property": ["r²SCAN+U single point with band energies, 6 runs (20 atoms, 420 k-points, spin-polarised): from 37 s (bands at 354 k-points) to 90 s (bands at 320 k-points) on 16 vCPUs, summing to 5.5 min.", "BoltzTraP2, band interpolation and Boltzmann transport, 3 runs (20 atoms, 13 bands): from 4 s (104 irreducible k-points) to 7 s (708 irreducible k-points) on 4 vCPUs (AMD EPYC), summing to 17 s.", "Together these used 90 vCPU-minutes."]}}